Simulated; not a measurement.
{"formula": "Rb2CoO3", "space_group": "Cmce", "property": "band gap and magnetic moments under pressure", "method": {"name": "r²SCAN+U (U = 2.3 eV on Co), from cells of slightly less and more volume with the shape and atoms relaxed, at 0 K", "program": "dft", "known_error": "In our tests of r²SCAN on nine mostly stiff crystals without moments, the gap's dE/d ln V was on average 1.0 eV from the measured one and its dE/dP 7 meV per GPa, though a soft crystal's error per GPa can be many times that, and those tests say nothing of a magnet's slopes."}, "notes": ["The remaining notes are on the crystal's structure and ground state.", "In our tests on oxides, the gap in r²SCAN with a U missed measured ones by 0.5 eV on average, and was about as often too wide as too narrow.", "r²SCAN+U can choose the wrong magnetic order, or give one to a crystal that really has none."], "caution": "Some of these results are doubtful; see the notes after them.", "structure": {"cell": {"a": 5.846, "b": 11.825, "c": 13.163}, "sites": [["Rb", "8f", 0, 0.0587, 0.1405], ["Rb", "8f", 0, 0.1363, 0.5751], ["Co", "8f", 0, 0.2432, 0.3293], ["O", "8e", 0.25, 0.2733, 0.25], ["O", "8f", 0, 0.0988, 0.3606], ["O", "8f", 0, 0.1682, 0.9356]], "relaxed_in": "r²SCAN+U (U = 2.3 eV on Co)", "starting_structure": "a calculated one from the Materials Cloud three-dimensional crystals database, as copied in the data set Massive Atomic Diversity"}, "values": {"gap_slope_with_pressure_meV_per_GPa": -9.7, "gap_slope_with_log_volume_eV": 0.35, "least_direct_gap_slope_with_log_volume_eV": 0.33, "log_moment_slope_with_log_volume": 0.04, "hydrostatic_bulk_modulus_GPa": 36.2}, "ground_state": {"method": "r²SCAN+U", "program": "dft", "energy_above_hull_meV_per_atom": 0, "band_gap_eV": 1.81, "magnetic_order": "antiferromagnetic"}, "notes_on_the_results": {"notes": ["With 2% less and more volume (steps of 0.02 in ln V), and the shape and atoms relaxed, in the same magnetic order, the pressure changes by +0.77 and −0.68 GPa, which is a bulk modulus of 36.2 GPa. Each 1% of volume changes a by 0.23%, b by 0.45% and c by 0.32%.", "The r²SCAN+U gap changes by −7 meV when squeezed and by +7 meV when stretched, so dE/d ln V is 0.35 eV and dE/dP is −9.7 meV per GPa.", "The least direct gap changes by −7 meV when squeezed and by +6 meV when stretched, so its dE/d ln V is 0.33 eV and its dE/dP is −9.1 meV per GPa.", "The integral of the spin density's size, which is 0.75 μB per atom, changes by −0.08% when squeezed and by +0.08% when stretched, so d ln m/d ln V is 0.04.", "A slope of under 1 eV in the volume is within the method's error, so even its sign is unsure."]}, "run_times": {"this_property": ["r²SCAN+U relaxation in a fixed cell, 6 runs (48 atoms, 60 k-points, spin-polarised): from 67 s (2 steps) to 2.2 min (5 steps) on 16 vCPUs (AMD EPYC), summing to 9.3 min.", "r²SCAN+U single point with band energies, 3 runs (48 atoms, 60 k-points, spin-polarised): from 65 s to 78 s (both of those: bands at 17 k-points) on 16 vCPUs (AMD EPYC), summing to 3.7 min.", "Together these used 3.5 vCPU-hours."]}}